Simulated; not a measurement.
{"formula": "HoCo4B4", "space_group": "P4_2/nmc", "property": "altermagnetism and spin splitting", "method": {"name": "r²SCAN", "program": "our DFT code", "known_error": "Its classing of a given order agreed with a second analysis for all 137 antiferromagnets in our tests, so it is as sure as the calculated order and structure."}, "notes": ["In the calculated order, spins are parallel out to 2.45 Å, and opposed in 1/3 of the Co–Co pairs at 2.54 Å and in half at 2.96 Å. The real crystal's pattern can be another.", "The class leaves out the moments of the 4f electrons that are held in the core, and so holds only while those have no order of their own.", "The remaining notes are on the crystal's structure and ground state.", "A real form can lie above another if it is made at high pressure or temperature. DFT can also misrank two forms, as r²SCAN puts rutile above anatase, and hcp Co above bcc.", "Ho is calculated as trivalent, with its 4f electrons held in the core, so their moment and levels are left out. Its PAW file is pslibrary's, regenerated with an added f projector that was set by agreement with VASP.", "r²SCAN puts the magnetic metals Cr, Fe and Co too low in energy beside many of their compounds, so one that has been made can seem unstable, most of all where that element is among its competing phases.", "r²SCAN can give a metal moments that are too large, or that the real one lacks, and can choose the wrong order."], "caution": "The crystal's structure or ground state is in some doubt; see the notes after the results.", "values": {"is_altermagnet_without_4f_moments": false, "largest_spin_moment_within_a_sphere_without_4f_moments_μB": 0.63, "best_other_order_less_best_altermagnet_meV_per_magnetic_atom": -31}, "structure": {"origin_choice": 2, "cell": {"a": 4.982, "c": 6.907}, "sites": [["Ho", "2a", 0.75, 0.25, 0.75], ["Co", "8g", 0.25, 0.5044, 0.6153], ["B", "8g", 0.25, 0.0743, 0.9099]], "relaxed_in": "r²SCAN", "starting_structure": "a calculated one from the Materials Project"}, "ground_state": {"method": "r²SCAN", "program": "our DFT code", "energy_above_hull_meV_per_atom": 8, "magnetic_order_without_4f_moments": "antiferromagnetic", "kind_of_order_is_decided_in_this_method": false}, "notes_on_the_results": {"notes": ["It isn't an altermagnet, since a translation takes one spin's atoms to the other's, which makes the two spins' bands the same at every k-point. Of the orders that were searched, the best altermagnet lies 31 meV per Co higher. That compares the best order of each sort on the structure and k-points of the search's rougher runs, and so leaves out what each gains by relaxing.", "The remaining notes are on the crystal's structure and ground state.", "The crystal lies 8 meV per atom above another structure of this formula, one built by analogy with a form of SmCo₄B₄, in space group P4_2/n.", "The magnetic order is undecided, since the lowest states are too close to rank with confidence.", "In its magnetic order, a distortion shifts atoms by up to 0.01 Å, which is averaged out in the structure that is given."]}}